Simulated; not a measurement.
{"formula": "Ta3Nb2B6", "space_group": "Cmmm", "property": "electric field gradients and quadrupole couplings", "method": {"name": "r²SCAN", "program": "dft", "known_error": "In our tests on 74 crystals, 83 quadrupole couplings of various elements lay typically 10% from the measured ones, and within 25% four times in five, though small ones can be far off."}, "notes": ["The gradients are for atoms at rest. Vzz is the tensor's principal value of largest size. A coupling is the size of eQVzz/h, for the isotope's tabulated quadrupole moment Q (Stone, IAEA, INDC(NDS)-0833, 2021). A site's number counts its element's sites in the structure's order.", "Spin–orbit coupling is left out, which can move the gradients at and beside Ta. In our tests it moved some heavy elements' by next to nothing, and Bi's in Bi₂Se₃ by over half."], "caution": "Some of these results are doubtful; see the notes after them.", "structure": {"cell": {"a": 3.145, "b": 22.72, "c": 3.295}, "sites": [["Ta", "2a", 0, 0, 0], ["Ta", "4i", 0, 0.3859, 0], ["Nb", "4j", 0, 0.1942, 0.5], ["B", "4i", 0, 0.2728, 0], ["B", "4j", 0, 0.0821, 0.5], ["B", "4j", 0, 0.4605, 0.5]], "relaxed_in": "r²SCAN", "starting_structure": "a calculated one from the Open Quantum Materials Database"}, "values": {"sites": {"Ta1": {"Vzz_1e21_V_per_m2": -12.6, "asymmetry": 0.81, "isotope": "181Ta", "quadrupole_coupling_size_MHz": 967, "highest_NQR_line_MHz": 193}, "Ta2": {"Vzz_1e21_V_per_m2": 4.28, "asymmetry": 0.57, "isotope": "181Ta", "quadrupole_coupling_size_MHz": 328, "highest_NQR_line_MHz": 67.9}, "Nb": {"Vzz_1e21_V_per_m2": 2.11, "asymmetry": 0.82, "isotope": "93Nb", "quadrupole_coupling_size_MHz": 16.3, "highest_NQR_line_MHz": 2.57}, "B1": {"Vzz_1e21_V_per_m2": -0.33, "asymmetry": 0.42, "Vzz_axis": "along c", "isotope": "11B", "quadrupole_coupling_size_MHz": 0.325, "highest_NQR_line_MHz": 0.167}, "B2": {"Vzz_1e21_V_per_m2": -0.25, "asymmetry": 0.21, "Vzz_axis": "along c", "isotope": "11B", "quadrupole_coupling_size_MHz": 0.246, "highest_NQR_line_MHz": 0.124}, "B3": {"Vzz_1e21_V_per_m2": 0.34, "asymmetry": 0.05, "Vzz_axis": "along a", "isotope": "11B", "quadrupole_coupling_size_MHz": 0.331, "highest_NQR_line_MHz": 0.165}}}, "ground_state": {"method": "r²SCAN", "program": "dft", "energy_above_hull_meV_per_atom": 16, "magnetic_order": "none"}, "notes_on_the_results": {"notes": ["By Löwdin's projections, B1's p orbital along the axis of Vzz holds 0.92 electrons, and the two across it 0.85 each on average; B2's p orbital along the axis of Vzz holds 0.94 electrons, and the two across it 0.86 each on average; B3's p orbital along the axis of Vzz holds 0.83 electrons, and the two across it 0.90 each on average. These counts move charge from anions to cations, so they compare only between sites with like neighbours, and to about 0.03 electron. In our tests an imbalance of under 0.2 electron followed the gradient poorly.", "At Ta1, Ta2 and Nb, a coarser mesh of k-points may change the gradient by up to a quarter, or by 0.04 × 10²¹ V/m² where it is small.", "Where the asymmetry is near 1, Vzz's sign and axis say little.", "The remaining notes are on the crystal's structure and ground state.", "Another structure of this formula, one from OQMD in space group Cmmm too but with its atoms arranged differently, lies 6 meV per atom below the crystal."]}, "run_times": {"this_property": ["r²SCAN single point with electric field gradients, 2 runs (11 atoms): 6 s (960 k-points) and 13 s (1,600 k-points) on 16 vCPUs (AMD EPYC).", "r²SCAN single point (11 atoms, 960 k-points): 12 s on 16 vCPUs (AMD EPYC).", "Together these used 8.3 vCPU-minutes."]}}